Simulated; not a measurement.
{"formula": "VFeIrAl", "space_group": "F-43m", "property": "magnetocrystalline anisotropy and orbital moments", "method": {"name": "r²SCAN with spin–orbit coupling, in the projected form, by second variation, summed by tetrahedra", "program": "dft", "known_error": "On 20 ferromagnetic metals in our tests, given their measured structures and orders, it had the measured easy direction for 16 and the anisotropy constant within a factor of two for 10, but another order can reverse its sign. r²SCAN has no unique form for spins that can tilt. On 60 random magnets with small cells, in the DFT code but with smearing, older PAW data and coarser k-meshes, the spin–orbit part in its multicollinear form, which we trust less, differed from the projected form's by a median of 21%, and had the other sign for 6. In the projected form, second variation came within 10% of self-consistent runs for 56 of the 58 of those that had both."}, "notes": ["With so heavy an element, second variation can be a third off a self-consistent result.", "The anisotropy is for 0 K, and includes the dipolar energy. We haven't tested the orbital moments against measurements.", "The remaining notes are on the crystal's structure and ground state.", "r²SCAN puts the magnetic metals Cr, Fe and Co too low in energy beside many of their compounds, so one that has been made can seem unstable, most of all where that element is among its competing phases.", "r²SCAN can give a metal moments that are too large, or that the real one lacks, and can choose the wrong order."], "caution": "The crystal's structure or ground state is in some doubt; see the notes after the results.", "structure": {"cell": {"a": 5.926}, "sites": [["V", "4a", 0, 0, 0], ["Fe", "4c", 0.25, 0.25, 0.25], ["Ir", "4d", 0.75, 0.75, 0.75], ["Al", "4b", 0.5, 0.5, 0.5]], "relaxed_in": "r²SCAN", "starting_structure": "a calculated one from the Open Quantum Materials Database"}, "values": {"anisotropy_constant_MJ_per_m3": -3.16, "anisotropy_energy_meV_per_magnetic_atom": -1.0, "easy_plane_at_right_angles_to": "c", "direction_is_clear_of_the_k_point_error": true, "orbital_moments_μB": {"spins along c": {"Fe": 0.036, "Ir": 0.022}, "spins along a": {"Fe": 0.026, "Ir": 0.01}}}, "ground_state": {"method": "r²SCAN", "program": "dft", "energy_above_hull_meV_per_atom": 36, "magnetic_order": "antiferromagnetic"}, "notes_on_the_results": {"notes": ["In the calculated order, spins are opposed in 2/3 of the Fe–Fe pairs at 4.19 Å and in none at 5.93 Å. The real crystal's pattern can be another.", "Spin–orbit coupling is added to the collinear state by second variation. In r²SCAN the spin moments within atomic spheres are Fe ±2.22, Ir ±0.09 μB.", "The spins lie in the plane at right angles to c. Along c they cost 1.03 meV per magnetic atom more, so K = −3.16 MJ/m³, to within about 0.06 from the k-points and how they are summed. The order has less symmetry than the crystal, and this is for the domain whose spins are reversed by the shortest step along [011] and kept by that along [110].", "In meV per magnetic atom, the energy along a less that along c is made of −1.00 from spin–orbit coupling in second variation with smearing, −0.01 from removing the smearing and −0.02 from the dipolar fields between the atoms (without a sample's shape). Half the change in each element's spin–orbit energy is V −0.03, Fe +0.36, Ir −1.22, Al +0.00. That splits what two elements cause together equally between them, and would add up to the first part if second order were exact.", "Orbital moments are means over a site's atoms, projected on orthogonalised (Löwdin) atomic orbitals, in second variation, and positive where parallel to the atom's spin.", "The dipolar part is summed over the spin density of the run without spin–orbit coupling. It leaves out each atom's field on itself, taking an atom to be all the points that lie nearest to it.", "In its projected form, r²SCAN sees the spin density only along the direction that is being tested, so a tilt of the spins away from that direction has no exchange field.", "The finest k-mesh has 4,536 points. The directions' energies are summed on it by tetrahedra, which have no smearing but converge more slowly with the k-mesh. The density, the spin and orbital moments and the elements' shares have a Gaussian smearing of 0.1 eV. The PAW data and the cutoff, of 627 eV, are the defaults of the DFT code.", "The remaining notes are on the crystal's structure and ground state.", "In its magnetic order, a distortion strains the crystal by up to 1.1%, which is averaged out in the structure that is given."]}, "run_times": {"this_property": ["r²SCAN single point (8 atoms, 567 k-points, spin-polarised): 26 s on 4 vCPUs (Intel Xeon).", "NumPy and SciPy, dipolar sum over the spin density: 4 s on 4 vCPUs (Intel Xeon).", "r²SCAN single point with force-theorem magnetic anisotropy, continued from the converged state (8 atoms, 567 k-points, 4,536-point k-mesh for the non-self-consistent bands, spin-polarised): 4.9 min on 4 vCPUs (Intel Xeon).", "Together these used 22 vCPU-minutes."]}}